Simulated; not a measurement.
{"formula": "ZrTe2S6", "space_group": "C2/m", "property": "relaxed structure and formation energy", "method": {"name": "r²SCAN+rVV10", "program": "dft", "known_error": "On layered crystals in our tests, it missed measured formation enthalpies by 0.08 eV per atom and volumes by 1.9% on average. Its competing phases and elements may have used any of our builds. Put on one zero, their energies agreed within 0.13 meV per atom in nine of ten, but about one magnetic run in fifty ended in another state."}, "notes": ["The values with spin–orbit coupling rest on a further run, with no atom moved. All the others leave it out.", "The hull is built from a list of measured and predicted phases of these elements, in the same method. Most of those were relaxed by a learned potential and then loosely by DFT, which in a few left the potential's cell as it was.", "In our tests the cohesive energies of 22 transition metals missed by 0.4 eV per atom on average, and a compound carries its elements' errors in proportion.", "A label such as S1 counts that element's sites, in the structure's order.", "The formation energy is relative to ω-Zr (lower in r²SCAN+rVV10 than its usual form), trigonal Te and orthorhombic S₈.", "Our list of phases has no other structure of this formula, so none was compared.", "Without spin–orbit coupling, a narrow gap in r²SCAN+rVV10 of a compound of Sb, Te, Hg or Tl can be too wide as well as too narrow."], "structure": {"cell": {"a": 12.099, "b": 3.748, "c": 10.623, "beta": 113.85}, "sites": [["Zr", "2a", 0, 0, 0], ["Te", "4i", 0.3335, 0, 0.669], ["S", "4i", -0.0046, 0, 0.24], ["S", "4i", 0.336, 0, 0.4157], ["S", "4i", 0.3385, 0, 0.9173]], "relaxed_in": "r²SCAN+rVV10", "before_relaxation": {"source": "a calculated one from the Alexandria database", "space_group": "C2/m", "cell": {"a": 13.721, "b": 3.776, "c": 11.374, "beta": 119.76}, "sites": [["Zr", "2a", 0, 0, 0], ["Te", "4i", 0.3344, 0, 0.6692], ["S", "4i", 0.0057, 0, 0.231], ["S", "4i", 0.3239, 0, 0.4248], ["S", "4i", 0.349, 0, 0.9088]]}}, "values": {"formation_energy_eV_per_atom": -0.537, "energy_above_hull_meV_per_atom": 103, "cohesive_energy_eV_per_atom": 3.81, "band_gap_eV": 1.12, "gap_is_direct": false, "least_direct_gap_eV": 1.17, "density_g_per_cm3": 4.06, "volume_Å3_per_atom": 24.48, "magnetic_order": "none", "formation_energy_with_spin_orbit_eV_per_atom": -0.527, "band_gap_with_spin_orbit_eV": 1.05, "least_direct_gap_with_spin_orbit_eV": 1.06, "dimensions_of_bonding": 2, "is_polar": false, "nearest_neighbours_Å": {"Zr–S": 2.57, "Te–S": 2.61}, "neighbours": {"Zr": "6 S (2 at 2.57 and 4 at 2.59 Å) [ZrS₆ octahedron]", "Te": "6 S at 2.61 to 2.70 Å [TeS₆ octahedron, angles 86 to 92°]", "S1": "1 Zr at 2.57 Å and 2 Te at 2.67 Å", "S2": "3 Te (2 at 2.65 and 1 at 2.70 Å)", "S3": "2 Zr at 2.59 Å and 1 Te at 2.61 Å"}, "shortest_distances_of_other_pairs_Å": {"Zr–Zr": 3.75}, "lowest_mixture_of_other_formulas": [{"formula": "ZrS3", "space_group": "P2_1/m", "share_of_atoms": 0.444, "formation_energy_eV_per_atom": -1.439, "structure_is_from": "the Materials Project"}, {"formula": "S", "share_of_atoms": 0.333}, {"formula": "Te", "share_of_atoms": 0.222}], "energy_above_that_mixture_meV_per_atom": 103}, "notes_on_the_results": {"notes": ["DFT reaches this structure both by itself and after a learned potential has taken the relaxation's first steps. No distortion of lower symmetry was looked for, except any that an order of spins or orbitals brings, so the crystal may be unstable against one.", "Through its 6 S, Zr shares edges with 2 Zr and 4 Te. Through its 6 S, Te shares edges with 2 Zr and 4 Te.", "The strongest bonds, judged by their lengths, form layers, and the shortest contact between those is S–S at 3.63 Å.", "No moments survive from a start with parallel spins.", "The band gap is indirect, from the zone-boundary point k = (0, 0, 0.5) to a point near k = (0.42, 0, −0.22). The least direct gap lies at the zone-boundary point k = (1, 0, 0). Here k is in the reciprocal axes of the conventional cell."]}, "run_times": {"relaxation_and_ground_state": ["The learned potential PET-MAD, first guess at the structure, which DFT may not use (9 atoms): 13 s on 4 vCPUs (Intel Xeon).", "r²SCAN+rVV10 single point, 3 runs (9 atoms, 36 k-points): from 6 s to 14 s (spin-polarised) on 4 vCPUs (AMD EPYC), summing to 33 s.", "r²SCAN+rVV10 relaxation, 3 runs (9 atoms, 36 k-points): from 16 s (7 steps) to 23 s (10 steps) on 4 vCPUs (AMD EPYC), summing to 55 s.", "r²SCAN+rVV10 relaxation (9 atoms, 180 k-points, 5 steps): 9 s on 16 vCPUs (AMD EPYC).", "r²SCAN+rVV10 single point with band energies (9 atoms, 36 k-points, bands at 103 k-points): 8 s on 16 vCPUs (AMD EPYC).", "r²SCAN+rVV10 single point with band energies, 2 runs (9 atoms, 36 k-points): 9 s (bands at 40 k-points) and 9 s (bands at 22 k-points) on 4 vCPUs (AMD EPYC).", "r²SCAN+rVV10+SOC single point with band energies (9 atoms, 36 k-points, bands at 10 k-points): 6 s on 16 vCPUs (AMD EPYC).", "Together these used 14 vCPU-minutes."]}}